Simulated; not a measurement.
{"formula": "CdRhPuO6", "space_group": "P-31c", "property": "orbital make-up of the electronic states", "method": {"name": "r²SCAN+U (U = 1 eV on Pu), with Löwdin's projections of the states", "program": "dft", "known_error": "We haven't tested it with a U on an f shell, and without a U another choice of orbitals often changes a share by 10 to 60% of itself, and typically moves a centre by 0.1 eV, or by 0.3 for an early metal's d and 0.7 for a metal's p."}, "notes": ["The DFT code projects the states on free atoms' orbitals, made orthogonal by Löwdin's method, and our own script averages over energy, so counts and shares are approximate.", "A shell's centre is the mean energy of the middle 80% of its filled states, over all its element's atoms, and its marks are the means around their 10% and 90% points. Its count includes its share of the bonds, so a formally empty shell has one too.", "What a shell has below the lowest energy that is counted, as in the 2s bands of N, O and F, is left out, so its count can be short.", "In our tests against measurement (in arXiv:1505.05245 and arXiv:2007.11150), r²SCAN put the d states of Zn and Cd 1.6 to 3.2 eV too high.", "Energies are from the valence-band top, and states are counted down to −12 eV, or −17 for Cd 4d. A shell may have gaps between its marks, so its centre is a mean and needn't be a level. Weight in a distant band can pull a mark far out, and the centre too.", "The U lowers the filled states of the shell that it acts on and raises the empty ones, so these figures depend on its size.", "In reality the 5f states of Pu are much changed by spin–orbit coupling and by correlation, which are left out, so their figures are only a rough guide.", "The shares of the highest filled and the lowest empty state are means over any states that are degenerate with them. Those within 0.3 eV can differ, since a flatter band nearby can outweigh that state.", "The rest of the states lies in shells that aren't named, such as most elements' outer s, or in no orbital, as between the atoms. Most metals' empty p shells aren't projected on, so their neighbours' counts and shares take in part of that weight.", "The d shell of Pu is wide enough to take in part of the neighbours' states, so its weight in the filled states can be too high.", "The remaining notes are on the crystal's structure and ground state.", "r²SCAN+U can choose the wrong magnetic order, or give one to a crystal that really has none."], "caution": "The crystal's structure or ground state is in some doubt; see the notes after the results.", "values": {"filled_shells": {"Cd 4d": {"electrons_per_atom": 9.9, "centre_eV": -7.14, "lower_mark_eV": -7.6, "upper_mark_eV": -5.1}, "Rh 4d": {"electrons_per_atom": 7.1, "centre_eV": -2.87, "lower_mark_eV": -5.8, "upper_mark_eV": -0.3}, "Pu 6d": {"electrons_per_atom": 1.6, "centre_eV": -4.72, "lower_mark_eV": -6.5, "upper_mark_eV": -2.5}, "Pu 5f": {"electrons_per_atom": 4.7, "centre_eV": -2.69, "lower_mark_eV": -4.6, "upper_mark_eV": -0.8}, "O 2p": {"electrons_per_atom": 4.6, "centre_eV": -3.58, "lower_mark_eV": -5.9, "upper_mark_eV": -1.3}}, "shares_within_0.3_eV_of_the_valence_band_top_percent": {"O 2p": 45, "Rh 4d": 42, "Pu 5f": 8, "Cd 4d": 2, "Pu 6d": 1, "the rest": 2}, "shares_within_0.3_eV_of_the_conduction_band_bottom_percent": {"Pu 5f": 73, "O 2p": 19, "Rh 4d": 5, "the rest": 3}, "shares_of_the_highest_filled_state_percent": {"O 2p": 48, "Rh 4d": 33, "Pu 5f": 13, "Cd 4d": 3, "Pu 6d": 1, "the rest": 2}, "shares_of_the_lowest_empty_state_percent": {"Pu 5f": 77, "O 2p": 15, "Rh 4d": 4, "the rest": 3}}, "structure": {"cell": {"a": 5.194, "c": 9.965}, "sites": [["Cd", "2b", 0, 0, 0], ["Rh", "2c", "1/3", "2/3", 0.25], ["Pu", "2d", "2/3", "1/3", 0.25], ["O", "12i", 0.0034, 0.3528, 0.138]], "relaxed_in": "r²SCAN+U (U = 1 eV on Pu)", "starting_structure": "a calculated one from the Alexandria database"}, "ground_state": {"method": "r²SCAN+U", "program": "dft", "energy_above_hull_meV_per_atom": 125, "magnetic_order": "antiferromagnetic"}, "notes_on_the_results": {"notes": ["The remaining notes are on the crystal's structure and ground state.", "The ground state's moments on plutonium are the spins alone, without the orbital moments that spin–orbit coupling brings. The real moments on plutonium, and their order, may be quite different, or they may vanish.", "The electrons with a U may settle in several states, and this is the lowest that a search found in this cell."]}, "run_times": {"this_property": ["r²SCAN+U single point with density of states (18 atoms, 147 k-points, 1,014-point k-mesh for the density of states, spin-polarised): 3.4 min on 16 vCPUs (Intel Xeon)."]}}